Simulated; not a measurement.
{"formula": "MnIn2O5", "space_group": "Pnma", "property": "effective masses", "method": {"name": "r²SCAN+U without spin–orbit coupling or phonons, as the bare bands' conductivity masses, averaged over each edge's carriers at 300 K", "program": "The DFT code and BoltzTraP2 26.3.1", "known_error": "We have no test on magnets, whose masses depend strongly on the functional and the U."}, "notes": ["A carrier's mass is the harmonic mean over directions.", "The distance to the next band is the least at one k-point, among the states within 0.1 eV of the edge.", "Spin–orbit coupling on its heavy atoms can change the masses markedly.", "The moments are held in their order, which a real crystal may have lost at 300 K. Another order, even of nearly the same energy, can halve or double a heavy mass.", "Values are capped at 50 mₑ. A heavier mass is only rough, and the interpolation's noise can make it far too light.", "These masses can depend strongly on the U, and with the same U two codes differed by a quarter in one of our tests. Real carriers in such a crystal may hop as small polarons, which are left out.", "The remaining notes are on the crystal's structure and ground state.", "In our tests on oxides, the gap in r²SCAN with a U missed measured ones by 0.5 eV on average, and was about as often too wide as too narrow.", "r²SCAN+U can choose the wrong magnetic order, or give one to a crystal that really has none."], "values": {"electron_mass_mₑ": 0.74, "electron_masses_by_direction_mₑ": {"along b": 0.34, "along a": 1.8, "along c": 1.8}, "electron_density_of_states_mass_mₑ": 0.91, "effective_density_of_conduction_states_at_300_K_per_cm3": 2.2e+19, "conduction_bottom_at": "Γ", "distance_to_the_next_conduction_band_of_its_spin_eV": 0.0, "hole_mass_mₑ": 0.93, "hole_masses_by_direction_mₑ": {"along b": 0.32, "along c": 17, "along a": "over 50"}, "hole_density_of_states_mass_mₑ": 3.7, "effective_density_of_valence_states_at_300_K_per_cm3": 1.8e+20, "valence_top_at": "Γ", "distance_to_the_next_valence_band_of_its_spin_eV": 0.0}, "structure": {"cell": {"a": 7.084, "b": 3.539, "c": 14.528}, "sites": [["Mn", "4c", 0.0968, 0.25, 0.0712], ["In", "4c", 0.0991, 0.25, 0.4165], ["In", "4c", 0.177, 0.25, 0.7562], ["O", "4c", 0.238, 0.25, 0.1757], ["O", "4c", 0.3379, 0.25, 0.0043], ["O", "4c", 0.3751, 0.25, 0.3509], ["O", "4c", 0.432, 0.25, 0.5452], ["O", "4c", 0.4383, 0.25, 0.8264]], "relaxed_in": "r²SCAN+U (U = 1.7 eV on Mn)", "starting_structure": "a calculated one from the Alexandria database"}, "ground_state": {"method": "r²SCAN+U", "program": "dft", "energy_above_hull_meV_per_atom": 36, "magnetic_order": "antiferromagnetic"}, "notes_on_the_results": {"notes": ["Holes, whose edge lies at Γ: 0.32 mₑ along b, 16.6 along c and 120 along a, with a harmonic mean of 0.93. Their density-of-states mass, with all bands and valleys, is 3.71 mₑ. At the edge's own wavevector, the next band of its spin lies 0.05 eV lower. Among the states within 0.1 eV of the edge, that vertical distance falls to zero."]}, "run_times": {"this_property": ["r²SCAN+U single point with band energies, 6 runs (32 atoms, 112 k-points, spin-polarised): from 45 s (bands at 38 k-points) to 3.7 min (bands at 320 k-points) on 16 vCPUs (AMD EPYC), summing to 16 min.", "BoltzTraP2, band interpolation and Boltzmann transport (32 atoms, 16 bands, 585 irreducible k-points): 13 s on 4 vCPUs (Intel Xeon).", "Together these used 4.2 vCPU-hours."]}}